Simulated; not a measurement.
{"formula": "CaY2Si6", "space_group": "P6/mmm", "property": "relaxed structure and formation energy", "method": {"name": "r²SCAN", "program": "dft", "known_error": "On alloys and other crystals with few anions or none in our tests, it missed measured formation enthalpies by 0.05 eV per atom and volumes by 1.5% on average. Its competing phases and elements may have used any of our builds. Put on one zero, their energies agreed within 0.13 meV per atom in nine of ten, but about one magnetic run in fifty ended in another state."}, "notes": ["A learned potential took the relaxation's first steps, and DFT finished it. No distortion of lower symmetry was looked for, except any that an order of spins or orbitals brings, so the crystal may be unstable against one.", "The hull is built from a list of measured and predicted phases of these elements, in the same method. Most of those were relaxed by a learned potential and then loosely by DFT, which in a few left the potential's cell as it was.", "In our tests the cohesive energies of 22 transition metals missed by 0.4 eV per atom on average, and a compound carries its elements' errors in proportion.", "The states at the Fermi level are averaged over about 0.1 eV.", "The formation energy is relative to fcc Ca, hcp Y (ferromagnetic in r²SCAN, unlike the real metal; the moments lower that metal by about 40 meV per Y atom) and diamond Si.", "Our list of phases has no other structure of this formula, so none was compared."], "values": {"formation_energy_eV_per_atom": -0.48, "energy_above_hull_meV_per_atom": 93, "cohesive_energy_eV_per_atom": 4.74, "band_gap_eV": 0.0, "states_at_fermi_level_per_eV_per_atom": 0.49, "unenhanced_sommerfeld_coefficient_mJ_per_K2_per_mol_of_atoms": 1.17, "density_g_per_cm3": 3.67, "volume_Å3_per_atom": 19.41, "magnetic_order": "none", "dimensions_of_bonding": 3, "is_polar": false, "nearest_neighbours_Å": {"Si–Si": 2.33, "Y–Si": 3.1, "Ca–Si": 3.11}, "neighbours": {"Ca": "12 Si at 3.11 Å", "Y": "12 Si at 3.10 Å", "Si": "3 Si (1 at 2.33 and 2 at 2.36 Å), 4 Y at 3.10 Å and 2 Ca at 3.11 Å"}, "lowest_mixture_of_other_formulas": [{"formula": "Y3Si5", "space_group": "P-62c", "share_of_atoms": 0.593, "formation_energy_eV_per_atom": -0.725, "structure_is_from": "our own calculations"}, {"formula": "CaSi2", "space_group": "R-3m", "share_of_atoms": 0.333, "formation_energy_eV_per_atom": -0.431, "structure_is_from": "the Materials Project"}, {"formula": "Si", "share_of_atoms": 0.074}], "energy_above_that_mixture_meV_per_atom": 93}, "structure": {"cell": {"a": 7.052, "c": 4.056}, "sites": [["Ca", "1a", 0, 0, 0], ["Y", "2c", "1/3", "2/3", 0], ["Si", "6k", 0.335, 0, 0.5]], "relaxed_in": "r²SCAN", "before_relaxation": {"source": "a calculated one from the Alexandria database", "space_group": "P6/mmm", "cell": {"a": 7.093, "c": 4.038}, "sites": [["Ca", "1a", 0, 0, 0], ["Y", "2c", "1/3", "2/3", 0], ["Si", "6k", 0.3349, 0, 0.5]]}}, "notes_on_the_results": {"notes": ["No moments survive from a start with parallel spins."]}, "run_times": {"relaxation_and_ground_state": ["The learned potential PET-MAD, first guess at the structure, which DFT may not use (9 atoms): 13 s on 4 vCPUs (AMD EPYC).", "r²SCAN single point, 4 runs (9 atoms): from 5 s (588 k-points) to 11 s (96 k-points, spin-polarised) on 4 vCPUs (AMD EPYC), summing to 32 s.", "r²SCAN relaxation (9 atoms, 243 k-points, 5 steps): 14 s on 4 vCPUs (AMD EPYC).", "r²SCAN relaxation (9 atoms, 588 k-points, 4 steps): 7 s on 16 vCPUs (Intel Xeon).", "r²SCAN single point with band energies (9 atoms, 360 k-points, bands at 134 k-points): 12 s on 16 vCPUs (Intel Xeon).", "Together these used 9.0 vCPU-minutes."]}}